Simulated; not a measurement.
{"formula": "Ba4Y2Fe2O11", "space_group": "Pmc2_1", "property": "relaxed structure and formation energy", "method": {"name": "r²SCAN+U (U = 2.5 eV on Fe)", "program": "dft", "known_error": "On oxides and halides with a U in our tests, it missed measured formation enthalpies by 0.03 eV per atom and volumes by 1% on average. Its competing phases and elements may have used any of our builds. Put on one zero, their energies agreed within 0.13 meV per atom in nine of ten, but about one magnetic run in fifty ended in another state."}, "notes": ["The hull is built from a list of measured and predicted phases of these elements, in the same method. Most of those were relaxed by a learned potential and then loosely by DFT, which in a few left the potential's cell as it was.", "The energies of the metals with a U, and of O₂, F₂ and Cl₂, each have a shift that is fitted to measured formation enthalpies.", "A label such as Ba1 counts that element's sites, in the structure's order.", "The formation energy is relative to bcc Ba, hcp Y (ferromagnetic in r²SCAN, unlike the real metal; the moments lower that metal by about 40 meV per Y atom), Fe's fitted energy and O₂'s fitted energy.", "Our list of phases has no other structure of this formula, so none was compared.", "In our tests on oxides, the gap in r²SCAN with a U missed measured ones by 0.5 eV on average, and was about as often too wide as too narrow.", "r²SCAN+U can choose the wrong magnetic order, or give one to a crystal that really has none."], "caution": "Some of these results are doubtful; see the notes after them.", "structure": {"cell": {"a": 8.117, "b": 12.127, "c": 6.06}, "sites": [["Ba", "4c", 0.2276, 0.1071, 0], ["Ba", "4c", 0.2378, 0.3685, 0.4735], ["Y", "2a", 0, 0.3738, 0.9747], ["Y", "2b", 0.5, 0.1253, 0.502], ["Fe", "2a", 0, 0.1379, 0.485], ["Fe", "2b", 0.5, 0.3408, 0.9761], ["O", "2a", 0, 0.0199, 0.2951], ["O", "2a", 0, 0.2364, 0.729], ["O", "2a", 0, 0.2534, 0.2499], ["O", "2a", 0, 0.4873, 0.698], ["O", "2b", 0.5, 0.0198, 0.7909], ["O", "2b", 0.5, 0.2529, 0.2154], ["O", "2b", 0.5, 0.2912, 0.6982], ["O", "4c", 0.2276, 0.1286, 0.5083], ["O", "4c", 0.2929, 0.3939, 0.9911]], "relaxed_in": "r²SCAN+U (U = 2.5 eV on Fe)", "before_relaxation": {"source": "a measured one from the Crystallography Open Database", "space_group": "Pmc2_1", "cell": {"a": 8.096, "b": 12.132, "c": 6.061}, "sites": [["Ba", "4c", 0.2376, 0.1148, 0], ["Ba", "4c", 0.2471, 0.3736, 0.4918], ["Y", "2a", 0, 0.3751, 0.9919], ["Y", "2b", 0.5, 0.1257, 0.5047], ["Fe", "2a", 0, 0.1434, 0.4945], ["Fe", "2b", 0.5, 0.3452, 0.9811], ["O", "2a", 0, 0.0164, 0.2983], ["O", "2a", 0, 0.2424, 0.7393], ["O", "2a", 0, 0.2447, 0.2521], ["O", "2a", 0, 0.4855, 0.7012], ["O", "2b", 0.5, 0.0086, 0.7698], ["O", "2b", 0.5, 0.2474, 0.2178], ["O", "2b", 0.5, 0.2818, 0.7147], ["O", "4c", 0.2259, 0.1303, 0.5175], ["O", "4c", 0.289, 0.3911, 0.981]]}}, "values": {"formation_energy_eV_per_atom": -2.824, "energy_above_hull_meV_per_atom": 12, "band_gap_eV": 0.66, "gap_is_direct": false, "least_direct_gap_eV": 0.99, "density_g_per_cm3": 5.65, "volume_Å3_per_atom": 15.7, "magnetic_order": "ferrimagnetic", "kind_of_order_is_decided_in_this_method": true, "net_moment_μB_per_formula_unit": 0.0, "dimensions_of_bonding": 3, "is_polar": true, "nearest_neighbours_Å": {"Fe–O": 1.79, "Y–O": 2.16, "Ba–O": 2.69}, "neighbours": {"Ba1": "11 O at 2.71 to 3.52 Å and 4 Fe at 3.49 to 3.65 Å [1 more O at 3.64 Å]", "Ba2": "10 O at 2.69 to 3.18 Å", "Y1 and Y2": "6 O at 2.16 to 2.39 Å [YO₆ octahedron, uneven bonds, angles 79 to 96°]", "Fe1": "5 O at 1.84 to 2.00 Å [FeO₅ square pyramid; 1 more O at 2.68 Å]", "Fe2": "4 O (1 at 1.79 and 3 at 1.80 Å) [FeO₄, with angles of 100, 124 and 138°]", "O1": "1 Fe at 1.84 Å and 4 Ba (2 at 2.71 and 2 at 2.78 Å)", "O2, O3, O6 and O8": "1 Fe at 1.80 to 2.00 Å, 1 Y at 2.21 to 2.33 Å and 4 Ba at 2.74 to 3.12 Å", "O4": "2 Y at 2.16 and 2.17 Å (168° apart) and 4 Ba (2 at 2.77 and 2 at 3.09 Å)", "O5": "2 Y at 2.17 and 2.18 Å (162° apart) and 4 Ba (2 at 2.76 and 2 at 3.22 Å)", "O7": "1 Fe at 1.79 Å, 1 Y at 2.34 Å and 2 Ba at 2.69 Å", "O9": "1 Fe at 1.80 Å, 1 Y at 2.39 Å and 4 Ba at 2.92 to 3.52 Å"}, "shortest_distances_of_other_pairs_Å": {"Ba–Fe": 3.4, "Ba–Y": 3.58, "Ba–Ba": 3.7, "Y–Fe": 3.88}, "lowest_mixture_of_other_formulas": [{"formula": "BaYFeO4", "space_group": "Pnma", "share_of_atoms": 0.368, "formation_energy_eV_per_atom": -2.96, "structure_is_from": "the Materials Project"}, {"formula": "Ba2FeO4", "space_group": "I4/mmm", "share_of_atoms": 0.368, "formation_energy_eV_per_atom": -2.434, "structure_is_by_analogy": true}, {"formula": "BaY2O4", "space_group": "Pnma", "share_of_atoms": 0.184, "formation_energy_eV_per_atom": -3.67, "structure_is_from": "the Materials Project"}, {"formula": "BaO2", "space_group": "I4/mmm", "share_of_atoms": 0.079, "formation_energy_eV_per_atom": -2.186, "structure_is_from": "the Materials Project"}], "energy_above_that_mixture_meV_per_atom": 12}, "measured": ["Measured at an unlisted temperature: a = 8.096 Å, b = 12.132 Å and c = 6.061 Å (Luo et al., Chemistry of Materials, 2013; COD 4001780). The relaxed volume is 0.2% larger. In the measured cell, the relaxed fractional coordinates put every atom within 0.21 Å of its measured place.", "Measured: volume 15.66 Å³/atom (diffraction)."], "notes_on_the_results": {"notes": ["DFT reaches this structure both by itself and after a learned potential has taken the relaxation's first steps. No distortion of lower symmetry was looked for, except any that an order of spins or orbitals brings, so the crystal may be unstable against one.", "Through its 11 O, Ba1 shares faces with 6 Ba, 3 Y and 1 Fe, edges with 1 Y and 3 Fe, and corners with 11 Ba. Through its 10 O, Ba2 shares faces with 5 Ba, 4 Y and 1 Fe, edges with 1 Ba and 2 Fe, and corners with 9 Ba and 1 Fe. Through its 6 O, Y1 shares faces with 8 Ba, and corners with 2 Y (Y–O–Y 168°) and 4 Fe. Through its 6 O, Y2 shares faces with 6 Ba, edges with 2 Ba, and corners with 2 Y (Y–O–Y 162°) and 4 Fe. Through its 5 O, Fe1 shares faces with 4 Ba, edges with 4 Ba, and corners with 4 Y. Through its 4 O, Fe2 shares edges with 6 Ba, and corners with 2 Ba and 4 Y.", "The Ba₂FeO₄ in the mixture lies 25 meV per atom below a measured form, which is in space group P2_1/c (COD 4318033).", "The relaxed crystal is itself among the listed phases, one from the Materials Project, and the Materials Project or the COD lists a sample in its space group.", "Occupations of the d shells' natural orbitals, out of 1 for each spin, with U = 2.5 eV on Fe: Fe1, majority 1.00 × 2, 0.99, 0.98, 0.69 and minority 0.39, 0.28, 0.18, 0.17 × 2; Fe2, majority 0.99 × 4, 0.68 and minority 0.37, 0.28, 0.25, 0.21, 0.17.", "The electrons with a U may settle in several states, and this is the lowest that a search found in this cell.", "The band gap runs from the top of the valence bands at the zone-boundary point k = (0.5, 0, 0) in the spin of the positive moments to the bottom of the conduction bands at a point near k = (0, 0, 0.31) in the other. The least direct gap within one spin lies at a point near k = (0, 0.45, 0.34). Here k is in the reciprocal axes of the conventional cell."]}, "run_times": {"relaxation_and_ground_state": ["The learned potential PET-OMat, first guess at the structure, which DFT may not use (38 atoms): 14 s on 4 vCPUs (AMD EPYC).", "r²SCAN+U single point, 10 runs (38 atoms): from 42 s (12 k-points, spin-polarised, light settings) to 11 min (96 k-points, spin-polarised) on 4 vCPUs, summing to 32 min.", "r²SCAN+U single point (38 atoms, 96 k-points, spin-polarised): 6 s on one H100 GPU.", "r²SCAN+U single point, 20 runs (spin-polarised): from 31 s (38 atoms, 36 k-points, light settings) to 3.4 min (76 atoms, 36 k-points) on 16 vCPUs, summing to 24 min.", "r²SCAN+U search for the lowest filling of the orbitals, 3 runs (38 atoms, 4 k-points, spin-polarised, light settings): 37 s to 6.8 min each on 4 vCPUs (Intel Xeon 6975P-C), summing to 8.8 min.", "r²SCAN+U relaxation (38 atoms, 72 k-points, spin-polarised, 7 steps): 10 s on one H100 GPU.", "r²SCAN+U relaxation (38 atoms, 36 k-points, spin-polarised, 7 steps): 2.1 min on 16 vCPUs (AMD EPYC).", "r²SCAN+U single point with band energies, 3 runs (38 atoms, 72 k-points, spin-polarised): from 61 s (bands at 17 k-points) to 3.9 min (bands at 80 k-points) on 16 vCPUs (AMD EPYC), summing to 8.3 min.", "Together these used 12 vCPU-hours and 16 s of an H100."]}}